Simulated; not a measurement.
{"formula": "HfV2B4", "space_group": "Immm", "property": "relaxed structure and formation energy", "method": {"name": "r²SCAN", "program": "dft", "known_error": "On alloys and other crystals with few anions or none in our tests, it missed measured formation enthalpies by 0.05 eV per atom and volumes by 1.5% on average. Its competing phases and elements may have used any of our builds. Put on one zero, their energies agreed within 0.13 meV per atom in nine of ten, but about one magnetic run in fifty ended in another state."}, "notes": ["A learned potential took the relaxation's first steps, and DFT finished it. No distortion of lower symmetry was looked for, except any that an order of spins or orbitals brings, so the crystal may be unstable against one.", "The values with spin–orbit coupling rest on a further run, with no atom moved. All the others leave it out.", "The hull is built from a list of measured and predicted phases of these elements, in the same method. Most of those were relaxed by a learned potential and then loosely by DFT, which in a few left the potential's cell as it was.", "In our tests the cohesive energies of 22 transition metals missed by 0.4 eV per atom on average, and a compound carries its elements' errors in proportion.", "The states at the Fermi level are averaged over about 0.1 eV.", "A label such as B1 counts that element's sites, in the structure's order.", "The formation energy is relative to hcp Hf, bcc V and α-rhombohedral B.", "Our list of phases has no other structure of this formula, so none was compared."], "values": {"formation_energy_eV_per_atom": -0.89, "energy_above_hull_meV_per_atom": 93, "cohesive_energy_eV_per_atom": 6.67, "band_gap_eV": 0.0, "states_at_fermi_level_per_eV_per_atom": 0.19, "unenhanced_sommerfeld_coefficient_mJ_per_K2_per_mol_of_atoms": 0.44, "density_g_per_cm3": 8.13, "volume_Å3_per_atom": 9.44, "magnetic_order": "none", "formation_energy_with_spin_orbit_eV_per_atom": -0.891, "band_gap_with_spin_orbit_eV": 0.0, "states_at_fermi_level_with_spin_orbit_per_eV_per_atom": 0.18, "dimensions_of_bonding": 3, "is_polar": false, "nearest_neighbours_Å": {"B–B": 1.8, "V–B": 2.26, "Hf–B": 2.41}, "neighbours": {"Hf": "12 B (8 at 2.41 and 4 at 2.48 Å), 4 V at 2.97 Å and 4 Hf (2 at 3.05 and 2 at 3.21 Å)", "V": "7 B (2 at 2.26, 1 at 2.29 and 4 at 2.31 Å), 8 V (4 at 2.76, 2 at 3.05 and 2 at 3.21 Å) and 2 Hf at 2.97 Å", "B1": "3 B (2 at 1.80 and 1 at 1.90 Å), 2 V at 2.26 Å and 4 Hf at 2.41 Å", "B2": "2 B at 1.80 Å (116° apart), 5 V (1 at 2.29 and 4 at 2.31 Å) and 2 Hf at 2.48 Å"}, "lowest_mixture_of_other_formulas": [{"formula": "VB", "space_group": "Cmcm", "share_of_atoms": 0.571, "formation_energy_eV_per_atom": -0.917, "structure_is_from": "the Materials Project"}, {"formula": "HfB2", "space_group": "P6/mmm", "share_of_atoms": 0.429, "formation_energy_eV_per_atom": -1.07, "structure_is_from": "the Materials Project"}], "energy_above_that_mixture_meV_per_atom": 93}, "structure": {"cell": {"a": 3.053, "b": 3.211, "c": 13.476}, "sites": [["Hf", "2a", 0, 0, 0], ["V", "4j", 0.5, 0, 0.189], ["B", "4i", 0, 0, 0.4294], ["B", "4j", 0.5, 0, 0.3593]], "relaxed_in": "r²SCAN", "before_relaxation": {"source": "a calculated one from the Alexandria database", "space_group": "Immm", "cell": {"a": 3.061, "b": 3.231, "c": 13.511}, "sites": [["Hf", "2a", 0, 0, 0], ["V", "4j", 0.5, 0, 0.1887], ["B", "4i", 0, 0, 0.4294], ["B", "4j", 0.5, 0, 0.3594]]}}, "notes_on_the_results": {"notes": ["No lower state came from starting with parallel spins.", "Its electrons could fill whole bands, but these overlap the next by at least 0.72 eV."]}, "run_times": {"relaxation_and_ground_state": ["The learned potential PET-OMat, first guess at the structure, which DFT may not use (7 atoms): 9 s on 4 vCPUs (AMD EPYC).", "r²SCAN single point, 5 runs (7 atoms): from 5 s (144 k-points, spin-polarised) to 19 s (1,280 k-points) on 4 vCPUs, summing to 48 s.", "r²SCAN relaxation (7 atoms, 576 k-points, 7 steps): 17 s on 4 vCPUs (AMD EPYC).", "r²SCAN single point with band energies, 2 runs (7 atoms, 675 k-points): 6 s (bands at 512 k-points) and 13 s (bands at 1,765 k-points) on 16 vCPUs (AMD EPYC).", "r²SCAN single point with band energies, 2 runs (7 atoms, 675 k-points): 9 s (bands at 42 k-points) and 11 s (bands at 30 k-points) on 4 vCPUs.", "r²SCAN single point with density of states (7 atoms, 405 k-points, 3,240-point k-mesh for the density of states): 5 s on 16 vCPUs (AMD EPYC).", "r²SCAN+SOC single point with density of states (7 atoms, 405 k-points, 3,240-point k-mesh for the density of states): 22 s on 16 vCPUs (Intel Xeon).", "Together these used 19 vCPU-minutes."]}}